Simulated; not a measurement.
{"formula": "Y2Sc2CBi2", "space_group": "I4/mmm", "property": "a calculation that gave no result", "of": {"calculation": "magnetocrystalline anisotropy", "settings": {"functional": "r2SCAN", "self-consistent": false}}, "method": {"name": "magnetocrystalline anisotropy, for the crystal as relaxed in r²SCAN", "program": "dft"}, "caution": "The crystal's structure or ground state is in some doubt; see the notes after the results.", "structure": {"cell": {"a": 4.549, "c": 15.95}, "sites": [["Y", "4e", 0, 0, 0.1574], ["Sc", "4c", 0, 0.5, 0], ["C", "2a", 0, 0, 0], ["Bi", "4e", 0, 0, 0.3602]], "relaxed_in": "r²SCAN", "starting_structure": "a calculated one from the Alexandria database"}, "ground_state": {"method": "r²SCAN", "program": "dft", "energy_above_hull_meV_per_atom": 0, "magnetic_order": "ferromagnetic"}, "notes_on_the_results": {"notes": ["The anisotropy is not settled, since the spins' response to spin–orbit coupling could not be solved.", "The remaining notes are on the crystal's structure and ground state.", "DFT often gives a metal weak moments that the real one lacks, so this one's may not be real."]}, "run_times": {"this_calculation": ["r²SCAN single point with force-theorem magnetic anisotropy, stopped by an error (7 atoms, 243 k-points, spin-polarised): 13 s on 16 vCPUs (AMD EPYC)."]}}